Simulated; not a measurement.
{"formula": "IrSi3", "space_group": "P6_3mc", "property": "sound speeds, the Debye temperature, and rough estimates of the thermal conductivity", "method": {"name": "Christoffel's equation for sound, starting from the crystal as relaxed in revPBE+D3", "program": "dft", "in_general": "The elastic constants, from strained cells in the ground state's own method, give the speeds and the Debye temperature. Cahill's model gives the conductivity of a glass, and Slack's formula a rough one for the crystal, with no scattering calculated and the anharmonicity guessed from Poisson's ratio. In our test on 51 measured crystals, with r²SCAN's elastic constants, Slack's was typically off by a factor of 2.6, either way. The ground state's own program gives the stresses. Our own scripts fit the elastic constants to them, and apply the published formulas."}, "structure": {"cell": {"a": 4.709, "c": 6.139}, "sites": [["Ir", "2b", "1/3", "2/3", 0], ["Si", "6c", 0.1672, 0.8328, 0.3396]], "relaxed_in": "revPBE+D3", "starting_structure": "a calculated one from the Materials Project"}, "values": {"longitudinal_sound_speed_of_a_polycrystal_in_km/s": null, "shear_sound_speed_of_a_polycrystal_in_km/s": null, "Debye_mean_of_the_sound_speeds_in_km/s": null, "highest_sound_speed_in_any_direction_in_km/s": null, "lowest_sound_speed_in_any_direction_in_km/s": null, "acoustic_impedance_of_a_polycrystal_in_MRayl": null, "Debye_temperature_from_the_elastic_constants_in_K": null, "least_lattice_thermal_conductivity_at_300_K_by_Cahill's_model_in_W/(m_K)": null, "lattice_thermal_conductivity_at_300_K_by_Slack's_formula_in_W/(m_K)": null}, "notes_on_the_results": {"notes": ["Sound, from the elastic constants by the DFT code's revPBE+D3: not settled. Two cells with opposite strains lie on average 3.77 meV per atom lower than they would if their stress were linear in the strain, so the stresses give no reliable elastic constants. That happens where a strain of that size tips the atoms towards another arrangement."]}, "run_times": {"this_calculation": ["revPBE+D3 relaxation in a fixed cell for the elastic constants, 5 runs (8 atoms, 2,475 k-points): from 6 s (3 steps) to 5.3 min (11 steps) on 16 vCPUs, summing to 10 min.", "revPBE+D3 single point for the elastic constants (8 atoms, 2,475 k-points): 9 s on 4 vCPUs (AMD EPYC).", "Together these used 2.7 vCPU-hours."]}}